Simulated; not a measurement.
{"formula": "Pb2MnO4", "space_group": "P-42_1c", "property": "the paramagnet's gap, local moment and mass enhancement, from its frontier d bands alone", "method": {"name": "DMFT on the frontier bands, starting from the crystal as relaxed in r²SCAN+U (U = 1.7 eV on Mn)", "program": "w2dynamics 1.1.5; Quantum ESPRESSO 7.5; our DFT code; TRIQS 4.0.2", "settings": {"bands": "r2scan", "kelvin": 600}, "run_in": "r²SCAN+DMFT on the frontier bands at 600 K", "by_quantity": ["band gap: r²SCAN+DMFT on the frontier bands at 600 K, paramagnetic"], "in_general": "Dynamical mean-field theory, by quantum Monte Carlo without magnetic order, on only the r²SCAN d bands at the Fermi level, which must stand apart. U and J come from the constrained RPA, raised by 15% (PBEsol's by 30%) where only some d orbitals count. Only density–density terms are kept. Correlations between atoms, spin–orbit coupling and other bands, which may narrow a gap, are left out. Quantum ESPRESSO gives the bands, our DFT code U and J, w2dynamics the impurity's solution, and TRIQS the lattice sums. Our own scripts choose the bands, run the loop, fit the self-energy, and derive gaps, masses and γ.", "caveats": ["The gap is found from a self-energy that is continued from imaginary frequencies, so gaps that differ by under about 0.4 eV may differ only by noise.", "Whether and by how much the calculated U and J are raised was chosen here to suit measured gaps and heat capacities, perhaps including this crystal's."]}, "caution": "Some of these results are doubtful; see the notes after them.", "structure": {"cell": {"a": 12.909, "c": 5.135}, "sites": [["Pb", "8e", 0.0015, 0.3292, 0.2052], ["Pb", "8e", 0.0771, 0.124, 0.7551], ["Mn", "8e", 0.1969, 0.7735, 0.7629], ["O", "8e", 0.0614, 0.7746, 0.9006], ["O", "8e", 0.0862, 0.1889, 0.3444], ["O", "8e", 0.1443, 0.7228, 0.4357], ["O", "8e", 0.1733, 0.2579, 0.9227]], "relaxed_in": "r²SCAN+U (U = 1.7 eV on Mn)", "starting_structure": "a measured one from the Crystallography Open Database"}, "values": {"paramagnet's_state_by_DMFT_on_the_frontier_bands_(insulator_semimetal_bad_metal_damped_metal_or_Fermi_liquid)": "insulator", "paramagnet's_gap_by_DMFT_on_the_frontier_bands_in_eV": 3.3, "gap_clear_of_the_other_bands_in_DMFT_on_the_frontier_bands": false, "mass_enhancement_by_DMFT_on_the_frontier_bands": null, "electronic_heat_capacity_coefficient_γ_by_DMFT_on_the_frontier_bands_per_formula_unit_in_mJ/(mol_K²)": null, "paramagnet's_lasting_local_moment_along_one_axis_by_DMFT_on_the_frontier_bands_in_μB": 3.0, "instantaneous_local_moment_along_one_axis_by_DMFT_on_the_frontier_bands_in_μB": 2.99}, "notes_on_the_results": {"notes": ["DMFT of the paramagnet at 600 K, by w2dynamics and TRIQS on Mn's t₂g bands alone, which in Quantum ESPRESSO's r²SCAN (with PBEsol's pseudopotentials) without spin are 0.92 eV wide and hold 3 electrons in three orbitals on each Mn. The constrained RPA, by our DFT code, gives 2.5 and 0.40 eV, which are raised by 15% to U = 2.9 and J = 0.46 eV, since it screens too much. That raise was chosen to suit known oxides, and near a Mott transition it decides whether there is a gap.", "The paramagnet is an insulator, with a gap of 3.3 eV, where the bands have none. That counts these bands alone. In r²SCAN the nearest others lie 1.7 eV below the Fermi level and 1.2 eV above it, so some may fall within the gap and narrow it.", "The number of electrons on each Mn fluctuates by ±0.10. Electrons in each orbital, lowest level first (x lies along a, and z at right angles to a and b): t₂g 1.00; t₂g 1.00; t₂g (dxy) 1.00. The bands have 1.12, 1.00 and 0.88.", "Its moment is 2.99 μB at any instant, as a root mean square along one axis, and 2.99 μB of that lasts rather than being screened. The states peak at roughly −2.0 and +1.8 eV from the middle of the gap. The gap is found from a self-energy that is continued from imaginary frequencies, so gaps that differ by under about 0.4 eV may differ only by noise."], "on_the_method": {"caveats": ["The paramagnet is an insulator, with a gap of 3.3 eV, where the bands have none. That counts these bands alone."]}}, "run_times": {"this_calculation": ["Quantum ESPRESSO, r²SCAN ground state and orbital-projected bands (56 atoms): 62 min on 16 vCPUs (AMD EPYC)."]}}